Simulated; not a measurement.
{"formula": "Fr3AuPo", "space_group": "P6_3/m", "property": "optical response and colour of a metal", "method": {"name": "r²SCAN+rVV10", "program": "dft", "known_error": "In our tests on 21 metals, its reflectance near 633 nm missed the measured one by 4 percentage points in the median, but by 19 to 28 in copper, TiN and AuAl₂, and in an earlier test by 38 in VN."}, "notes": ["The spectrum is that of independent particles, without local fields or spin–orbit coupling. The free electrons' damping isn't calculated, but taken as 0.1 eV. The transitions between bands are smeared by 0.1 eV, and their lifetimes, which would smooth peaks and dips, are left out.", "A reflectance is a flat surface's at normal incidence, and the colour is that of its mirror reflection in daylight. They and ε are means over polarisations. The film is free-standing and has that mean ε, and the sunlight is AM1.5G. The sphere is far smaller than the wavelength, and a value for a range is a mean over photon energy. The dip is the lowest clear local minimum from 390 to 750 nm, and its place is only rough.", "The lowest plasmon is taken as the first energy at which ε₁ rises through zero with an ε₂ under 2, or under 5 if that zero is sharp. The strongest peak of energy loss can lie far higher.", "The remaining notes are on the crystal's structure and ground state.", "Nearly all the compounds of Fr and Po from which the hull is built are copies of like elements' compounds, so a missing competing phase is likelier than usual."], "caution": "Some of these results are doubtful; see the notes after them.", "structure": {"cell": {"a": 10.271, "c": 5.443}, "sites": [["Fr", "6h", 0.3704, 0.0753, 0.25], ["Au", "2a", 0, 0, 0.25], ["Po", "2c", "1/3", "2/3", 0.25]], "relaxed_in": "r²SCAN+rVV10", "starting_structure": "a guess, made by putting other elements into another crystal's structure, with its cell estimated from like compounds, by learned potentials and a fit to DFT's volumes"}, "values": {"unscreened_plasma_energy_of_free_electrons_eV": 2.18, "least_unscreened_plasma_energy_over_polarisations_eV": 0.64, "polarisation_of_plasmon_and_onset": "along c", "lowest_plasmon_eV": 1.66, "interband_onset_eV": null, "width_of_clear_window_above_plasmon_eV": 0.44, "reflectance_percent": {"450 nm": 19, "550 nm": 18, "633 nm": 14, "650 nm": 13}, "permittivity_at_633_nm": {"ε1": 4.9, "ε2": 0.65}, "dip_in_reflectance": {"wavelength_nm": 690, "reflectance_percent": 12}, "interband_ε2": {"0.5 eV": 9.8, "0.75 eV": 0.25, "1 eV": 0.26, "1.25 eV": 0.89, "1.5 eV": 0.54, "2 eV": 0.68, "3 eV": 3.0, "5 eV": 3.3}, "colour_CIELAB": {"L*": 49, "a*": -4, "b*": -4, "C*": 6}, "sunlight_absorbed_by_an_opaque_piece_percent": 74, "daylight_through_a_10_nm_film_percent": 79, "width_of_hyperbolic_range_eV": 0.86, "absorption_of_a_small_sphere_in_water_um2_per_um3": {"400 to 700 nm": 7.1, "700 to 1350 nm": 13}, "mean_interband_ε2_from_800_to_2500_nm": 1.2}, "ground_state": {"method": "r²SCAN+rVV10", "program": "dft", "energy_above_hull_meV_per_atom": 15, "magnetic_order": "none"}, "notes_on_the_results": {"notes": ["The free electrons' plasma energy is 2.18 eV (0.6 across c and 3.7 along c). The plasmon is given for light polarised along c, where the crystal conducts best. With the transitions between bands, the lowest plasmon lies at 1.66 eV, where that polarisation's ε₁ rises through zero and ε₂, with the free electrons' part, is 0.50. By axis, the lowest plasmons are: 0.71 eV (a zero at 0.11 eV is too damped) across c and 1.66 eV along c.", "Up to 8 eV, the mean ε₂ of the transitions between bands has local peaks of 0.97 at 1.3 eV, 6.1 at 4.4 eV and 4.5 at 5.4 eV. For light polarised along c, the ε₂ of the transitions between bands is already over 1 at 0.3 eV, the lowest energy that is looked at, so no onset is given. But it falls under 1 higher up. Counting only energies below 5 eV, it stays there longest from 0.59 eV, and that stretch ends at 2.10 eV. It stays under 1 from the plasmon up to 2.10 eV, which is a clear window of 0.44 eV.", "At 633 nm, by axis, ε is 6.2 + 0.63i across c and 2.2 + 0.68i along c. Depending on the polarisation, it reflects 18% across c and 5% along c, a contrast of 14 points by the unrounded values.", "Between 0.5 and 5 eV, a small sphere of it in water absorbs with its most prominent peak at 1.31 eV, where its cross-section for each volume is 52 μm² per μm³ and ε is −3.4 + 0.92i for the polarisation that absorbs most. The sphere's plasmon needs ε₁ near −3.5 and a small ε₂.", "From 0.73 eV to 1.59 eV the crystal is hyperbolic: ε₁ is negative for one polarisation and positive for another, and in both larger in size than ε₂. The loss matters least at 0.88 eV, where ε is 3.0 + 0.30i across c and −14 + 2.1i along c. Its lower end is set by the positive ε₁, and just beyond it ε is 0.42 + 0.47i across c. Its upper end is set by the negative ε₁, and just beyond it ε is −0.50 + 0.55i along c.", "r²SCAN+rVV10 puts the filled d bands of Au too high, so any transitions from them begin too low, in a true metal by some tenths of an eV. Its free electrons move almost only along one direction. Such a metal often opens a gap by a Peierls distortion, which needs a larger cell or less symmetry than the relaxation allows.", "The remaining notes are on the crystal's structure and ground state.", "The crystal's relaxation began in space group P2_1/m with 10 atoms in the primitive cell, and ended within 0.03 Å of the higher symmetry of space group P6_3/m.", "The ground state's bands, in r²SCAN+rVV10, touch or overlap only slightly, and that functional can close a real gap."]}, "run_times": {"this_property": ["r²SCAN+rVV10 single point with independent-particle optics (10 atoms, 120 k-points, 127 empty bands, k·p interpolation between the k-points): 46 min on 16 vCPUs (Intel Xeon)."]}}